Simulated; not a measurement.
{"formula": "NaCo5S8", "space_group": "C2/m", "property": "band gap", "method": {"name": "HSE06, without phonons or spin–orbit coupling, but for the values that name the coupling", "program": "dft", "known_error": "In our tests on eight compounds of Cr, Fe, Co or Ni without moments, HSE06's gap was always wider than the measured one, by 0.5 to 2.3 eV, about as much as it lay above plain r²SCAN's."}, "notes": ["If this gap lies between the filled and the empty d levels of Co, HSE06 may overstate it, since in pyrite it sets such levels over 1 eV farther apart than GW does (Zhang and Jiang, 2021, Front. Chem. 9, 747972).", "HSE06's band edges were sought on its k-mesh, at points where the ground state's bands lie at or near their edges, and where its own levels pointed to a narrower gap. So a place that symmetry doesn't fix is usually taken from those bands, and is only rough.", "Coordinates of k are in the reciprocal axes of the conventional cell."], "structure": {"cell": {"a": 17.304, "b": 3.316, "c": 8.099, "beta": 108.1}, "sites": [["Na", "2a", 0, 0, 0], ["Co", "2d", 0, 0.5, 0.5], ["Co", "4i", 0.157, 0, 0.4639], ["Co", "4i", 0.2028, 0, 0.8244], ["S", "4i", 0.0793, 0, 0.6296], ["S", "4i", 0.2618, 0, 0.3487], ["S", "4i", 0.3253, 0, 0.0199], ["S", "4i", 0.4212, 0, 0.6828]], "relaxed_in": "r²SCAN", "starting_structure": "a calculated one from the Alexandria database"}, "values": {"band_gap_eV": 1.13, "gap_type": "indirect", "valence_top_at": "Γ", "conduction_bottom_at": "near k = (0.02, 0.21, −0.49)", "least_direct_gap_eV": 1.52, "least_direct_gap_at": "near k = (0.96, 0.12, −0.49)", "band_gap_with_spin_orbit_eV": 1.13}, "ground_state": {"method": "r²SCAN", "program": "dft", "energy_above_hull_meV_per_atom": 40, "band_gap_eV": 0.52, "magnetic_order": "none"}, "notes_on_the_results": {"notes": ["Spin–orbit coupling doesn't change the gap in r²SCAN on this structure, and so is taken not to change HSE06's."]}, "run_times": {"this_property": ["HSE06 single point with band energies (14 atoms, 80 k-points, bands at 10 k-points): 69 s on 16 vCPUs (Intel Xeon).", "r²SCAN+SOC single point with band energies (14 atoms, 80 k-points, with a search for the band edges over many further k-points): 33 s on 16 vCPUs (Intel Xeon).", "Together these used 27 vCPU-minutes.", "Of these, the runs added for a study of the band edges with spin–orbit coupling (methods run: r²SCAN+SOC) used 8.8 vCPU-minutes.", "A calculation may also rest on runs that weren't added for it."]}}